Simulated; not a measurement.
{"formula": "NaAgZn2F6", "space_group": "C2/c", "property": "effective masses", "method": {"name": "r²SCAN without spin–orbit coupling or phonons, as the bare bands' conductivity masses, averaged over each edge's carriers at 300 K", "program": "The DFT code and BoltzTraP2 26.3.1", "known_error": "We have no test on bands as narrow as its holes', whose masses depend strongly on the functional, and whose real carriers often hop as small polarons, while in our tests the electrons' masses of 12 semiconductors were 8% off HSE06's."}, "notes": ["A carrier's mass is the harmonic mean over directions.", "The distance to the next band is the least at one k-point, among the states within 0.1 eV of the edge.", "A density-of-states mass gives the effective density of states at 300 K, and can lie under the conductivity mass where a band isn't parabolic.", "Values are capped at 50 mₑ. A heavier mass is only rough, and the interpolation's noise can make it far too light.", "Coordinates of k are in the reciprocal axes of the conventional cell.", "The remaining notes are on the crystal's structure and ground state.", "r²SCAN puts Cu's and Ag's filled d levels too high, so such a compound's gap is typically 1 to 2 eV too narrow, and can close."], "structure": {"cell": {"a": 11.014, "b": 8.699, "c": 5.517, "beta": 95.06}, "sites": [["Na", "4e", 0, 0.0898, 0.25], ["Ag", "4e", 0, 0.6598, 0.25], ["Zn", "8f", 0.2456, 0.3917, 0.1763], ["F", "8f", 0.1093, 0.1117, 0.6104], ["F", "8f", 0.1501, 0.4709, 0.4489], ["F", "8f", 0.1539, 0.2041, 0.093]], "relaxed_in": "r²SCAN", "starting_structure": "a calculated one from the Alexandria database"}, "values": {"electron_mass_mₑ": 0.53, "electron_masses_by_direction_mₑ": {"at 4° from [101]": 0.51, "along b": 0.53, "at 26° from c": 0.55}, "electron_density_of_states_mass_mₑ": 0.53, "effective_density_of_conduction_states_at_300_K_per_cm3": 9.5e+18, "conduction_bottom_at": "Γ", "distance_to_the_next_conduction_band_eV": 3.16, "hole_mass_mₑ": 42, "hole_masses_by_direction_mₑ": {"at 21° from [10−1]": 28, "at 16° from [101]": "over 50", "along b": "over 50"}, "hole_density_of_states_mass_mₑ": 32, "effective_density_of_valence_states_at_300_K_per_cm3": 4.6e+21, "valence_top_at": "near k = (0.71, 0, 0.42)", "distance_to_the_next_valence_band_eV": 0.0}, "ground_state": {"method": "r²SCAN", "program": "dft", "energy_above_hull_meV_per_atom": 61, "magnetic_order": "none"}, "notes_on_the_results": {"notes": ["Holes, whose edge lies at a point near k = (0.71, 0, 0.42): 27.7 mₑ at 21° from [10−1], 52 at 16° from [101] and 61 along b, with a harmonic mean of 41.7. Their density-of-states mass, with all bands and valleys, is 32.2 mₑ. At the edge's own wavevector, the next band lies 0.03 eV lower. Among the states within 0.1 eV of the edge, that vertical distance falls to zero."]}, "run_times": {"this_property": ["r²SCAN single point with band energies, 5 runs (20 atoms, 32 k-points): from 10 s (bands at 63 k-points) to 24 s (bands at 194 k-points) on 16 vCPUs, summing to 82 s.", "r²SCAN single point with band energies (20 atoms, 32 k-points, bands at 1 k-point): 15 s on 4 vCPUs (Intel Xeon).", "BoltzTraP2, band interpolation and Boltzmann transport (20 atoms, 9 bands, 353 irreducible k-points): 5 s on 4 vCPUs (AMD EPYC).", "Together these used 23 vCPU-minutes."]}}